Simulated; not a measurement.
{"formula": "V2WFe", "space_group": "Pmma", "property": "relaxed structure and formation energy", "method": {"name": "r²SCAN", "program": "dft", "known_error": "On magnetic metals in our tests, it missed measured formation enthalpies by 0.08 eV per atom and volumes by 2% on average. Its competing phases and elements may have used any of our builds. Put on one zero, their energies agreed within 0.13 meV per atom in nine of ten, but about one magnetic run in fifty ended in another state."}, "notes": ["A learned potential took the relaxation's first steps, and DFT finished it. No distortion of lower symmetry was looked for, except any that an order of spins or orbitals brings, so the crystal may be unstable against one.", "The values with spin–orbit coupling rest on a further run, with no atom moved and the spins started along c. All the others leave it out.", "The hull is built from a list of measured and predicted phases of these elements, in the same method. Most of those were relaxed by a learned potential and then loosely by DFT, which in a few left the potential's cell as it was.", "In our tests the cohesive energies of 22 transition metals missed by 0.4 eV per atom on average, and a compound carries its elements' errors in proportion.", "The states at the Fermi level are averaged over about 0.1 eV.", "A label such as V1 counts that element's sites, in the structure's order.", "The formation energy is relative to bcc V, bcc W and ferromagnetic bcc Fe.", "r²SCAN puts the magnetic metals Cr, Fe and Co too low in energy beside many of their compounds, so one that has been made can seem unstable, most of all where that element is among its competing phases. In our tests, the formation energies of CoSb, Co₂P, Zr₂Co, HfCo₂, FeGe, FeSi and Cr₃Si lay about 0.1 to 0.2 eV per atom above measured ones, but those of Pt's alloys with Cr or Fe (CrPt₃, FePt, FePt₃ and Fe₃Pt) lay about as far below.", "r²SCAN can give a metal moments that are too large, or that the real one lacks, and can choose the wrong order."], "structure": {"cell": {"a": 4.242, "b": 3.025, "c": 8.441}, "sites": [["V", "2e", 0.25, 0, 0.1168], ["V", "2e", 0.25, 0, 0.6291], ["W", "2f", 0.25, 0.5, 0.3686], ["Fe", "2f", 0.25, 0.5, 0.879]], "relaxed_in": "r²SCAN", "before_relaxation": {"source": "a calculated one from the Alexandria database", "space_group": "Pmma", "cell": {"a": 4.223, "b": 3.025, "c": 8.362}, "sites": [["V", "2e", 0.25, 0, 0.1136], ["V", "2e", 0.25, 0, 0.6321], ["W", "2f", 0.25, 0.5, 0.3665], ["Fe", "2f", 0.25, 0.5, 0.8838]]}}, "values": {"formation_energy_eV_per_atom": -0.033, "energy_above_hull_meV_per_atom": 65, "cohesive_energy_eV_per_atom": 5.53, "band_gap_eV": 0.0, "states_at_fermi_level_per_eV_per_atom": 0.69, "unenhanced_sommerfeld_coefficient_mJ_per_K2_per_mol_of_atoms": 1.63, "density_g_per_cm3": 10.48, "volume_Å3_per_atom": 13.54, "magnetic_order": "ferrimagnetic", "kind_of_order_is_decided_in_this_method": true, "net_moment_μB_per_formula_unit": 0.64, "formation_energy_with_spin_orbit_eV_per_atom": -0.028, "band_gap_with_spin_orbit_eV": 0.0, "states_at_fermi_level_with_spin_orbit_per_eV_per_atom": 0.69, "dimensions_of_bonding": 3, "is_polar": false, "nearest_neighbours_Å": {"V–Fe": 2.51, "V–W": 2.6}, "neighbours": {"V1": "6 Fe (2 at 2.51 and 4 at 2.61 Å), 2 W at 2.61 Å and 6 V (2 at 2.90 and 4 at 3.02 Å)", "V2": "2 Fe at 2.60 Å, 6 W (4 at 2.60 and 2 at 2.67 Å) and 6 V (4 at 3.02 and 2 at 3.04 Å)", "W": "8 V (4 at 2.60, 2 at 2.61 and 2 at 2.67 Å), 2 Fe at 2.98 Å and 4 W (2 at 3.02 and 2 at 3.07 Å)", "Fe": "8 V (2 at 2.51, 2 at 2.60 and 4 at 2.61 Å), 4 Fe (2 at 2.94 and 2 at 3.02 Å) and 2 W at 2.98 Å"}, "lowest_mixture_of_other_formulas": [{"formula": "V3Fe", "space_group": "P4/mmm", "share_of_atoms": 0.4, "formation_energy_eV_per_atom": -0.085, "structure_is_by_analogy": true}, {"formula": "VW2", "space_group": "I4/mmm", "share_of_atoms": 0.375, "formation_energy_eV_per_atom": -0.096, "structure_is_from": "OQMD"}, {"formula": "VFe2", "space_group": "I4/mmm", "share_of_atoms": 0.225, "formation_energy_eV_per_atom": -0.127, "structure_is_by_analogy": true}], "energy_above_that_mixture_meV_per_atom": 65}, "notes_on_the_results": {"notes": ["Another structure of this formula, one built by analogy with a form of V₂CrFe, in space group Fm-3m, lies 2 meV per atom below the crystal, which counts as a tie, and has nearly the same volume."]}, "run_times": {"relaxation_and_ground_state": ["The learned potential PET-OMat, first guess at the structure, which DFT may not use (8 atoms): 10 s on 4 vCPUs (Intel Xeon).", "r²SCAN single point, 2 runs (8 atoms, spin-polarised): 31 s (80 k-points) and 3.1 min (378 k-points, light settings) on 4 vCPUs (Intel Xeon).", "r²SCAN relaxation, 4 runs (spin-polarised): from 22 s (8 atoms, 378 k-points, 6 steps) to 52 s (8 atoms, 800 k-points, 4 steps) on 16 vCPUs (Intel Xeon), summing to 2.4 min.", "r²SCAN single point, 30 runs (8 atoms, light settings): from 15 s (420 k-points) to 2.2 min (420 k-points, spin-polarised) on 4 vCPUs (Intel Xeon), summing to 25 min.", "r²SCAN single point, 25 runs (spin-polarised): from 11 s (16 atoms, 220 k-points, light settings) to 38 s (16 atoms, 384 k-points) on 16 vCPUs, summing to 8.9 min.", "r²SCAN single point with band energies (8 atoms, 768 k-points, bands at 342 k-points, spin-polarised): 43 s on 16 vCPUs (Intel Xeon).", "r²SCAN single point with density of states (8 atoms, 216 k-points, 1,728-point k-mesh for the density of states, spin-polarised): 12 s on 16 vCPUs (Intel Xeon).", "r²SCAN+SOC single point with density of states (8 atoms, 216 k-points, 1,728-point k-mesh for the density of states): 63 s on 16 vCPUs (Intel Xeon).", "Together these used 5.4 vCPU-hours."]}}